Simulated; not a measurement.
{"material": "amorphous Si₀.₈Al₀.₂N₁.₂₇ on 4H-SiC", "family": "amorphous insulators on GaN and silicon carbide", "design": {"channel": "4H-SiC", "host": "Si", "guest": "Al", "share": 0.2, "nitrogen": 1}, "what": "band alignment of amorphous Si₀.₈Al₀.₂N₁.₂₇ on 4H-SiC(0001)", "method": "The line-up is the mean of 10 stacks in r²SCAN, and the insulator's edges are the median of 5 vibrating cells in dielectric-dependent PBE0. All were quenched with the learned potential PET-MAD. The channel's edges are HSE06's, with spin–orbit coupling. The code is our DFT code, but for the channel's lattice and spin–orbit shift and the permittivity, which are VASP's. The interfaces are abrupt, with no interlayer. A stack has a gap if r²SCAN gives it over 0.3 eV at its one k-point. The others are averaged in, and the barriers are unsound if they are the majority. The optical permittivity is from r²SCAN in VASP.", "check_against_measurements": {"summary": "Barriers for holes were compared with 18 photoemission values from three groups, mostly of simple oxides on GaN. A change of insulator within one group's values was 0.63 eV off, against 1.03 eV for predicting no change, but among the metal oxides alone it was hardly better than predicting no change. Barriers for electrons failed the same check (1.6 eV off, no better than no change), and oxynitrides, the interface's own dipole and the other properties are unchecked.", "properties": {"barrier for holes": {"bar": "missed, with an error in a change of 0.63 eV, where 0.5 was allowed and predicting no change gives 1.03", "least_change_taken_as_resolved": "0.65 eV"}}, "failed": {"barrier for electrons": "an error in a change of 1.63 eV, against a bar of 0.50 and 1.60 for predicting no change"}}, "known_limit": "Against 12 measured cases on GaN and SiC, ten of this method's conduction edges were within about 0.8 eV, as often high as low. MgO's was about 3 eV too low, and that of an oxide of Al and Ti 1.5 eV too high. So a change in the barrier for electrons between insulators was no better than predicting none.", "caveats": ["By our own rule, a cell is partly crystallised if its cations' strongest Bragg peak is over half a perfect crystal's. Glassy ones have 0.15 to 0.4 of it, and some lie between.", "The hybrid's gaps of these glasses can miss those of real films by about 2 eV either way. Silica's is 9.9 eV against a measured 8.9 (Afanas'ev and Stesmans, 2000), and MgO's barriers on GaN are 2.3 eV for holes and 0.1 for electrons, against a measured 1.2 and 2.8 (Supardan and colleagues, 2019)."], "percent_of_stacks_with_a_gap": 70.0, "channel_gap_ev": 3.137, "values": {"electron_barrier_ev": 1.177, "hole_barrier_ev": 0.589, "insulator_gap_ev": 4.903, "density_g_cm3": 2.763, "optical_permittivity": 3.829}, "standard_errors_of_sampling": {"electron_barrier_ev": 0.214, "hole_barrier_ev": 0.18, "insulator_gap_ev": 0.134, "density_g_cm3": 0.032, "optical_permittivity": 0.053}, "partly_crystallised_but_counted_with_the_rest": {"stacks": "0 of 10", "cells_of_the_glass": "0 of 5"}, "definitions": "The barrier for holes is the channel's valence edge less the insulator's, and that for electrons is the insulator's conduction edge less the channel's. By our own rule, the glass's valence edge passes over one filled level for every 20 anions, which in oxides usually puts it 0.2 to 0.7 eV under the highest, and with nitrogen can put it further. Its conduction edge passes over up to as many empty levels that are spread over fewer than ten atoms.", "run_times": ["r²SCAN and HSE06 on the channel's crystal in our DFT code (8 atoms): 8 s on 16 vCPUs (Intel Xeon).", "melt, quench and vibrations of the glass with PET-MAD, 6 runs (136 atoms): 3,605 to 3,691 s each on 4 vCPUs (AMD EPYC).", "r²SCAN relaxation of the glass in our DFT code, 5 runs (136 atoms): 85 to 642 s each on 16 vCPUs (AMD EPYC, Intel Xeon).", "levels of the glass in our DFT code, once with HSE06 and twice with dielectric-dependent PBE0, 5 runs (136 atoms): 170 to 253 s each on 16 vCPUs (AMD EPYC).", "r²SCAN relaxation of the glass in our DFT code, with no result: 170 s on 16 vCPUs (AMD EPYC).", "melt and quench of the insulator on the channel with PET-MAD, 10 runs (312 atoms): 1,284 to 2,610 s each on 16 vCPUs (AMD EPYC).", "r²SCAN relaxation of the stack in our DFT code, 10 runs (408 atoms): 209 to 476 s each on 16 vCPUs (AMD EPYC, Intel Xeon)."]}